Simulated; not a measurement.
{"formula": "CaRh2In3", "space_group": "Cmcm", "property": "Bader charges", "method": {"name": "r²SCAN, with Bader's analysis of the density", "program": "our DFT code", "known_error": "In our tests on over 100 crystals, our DFT code's and VASP's mean charges of an element differed by 0.01 e in the median, and by about 0.3 e at most, in perchlorates, where our DFT code's match a calculation with all the electrons."}, "notes": ["Sites are numbered by element in the order of the structure's list, and are given only where an element's atoms differ by 0.05 e or more.", "A Bader charge is not an oxidation state: in a salt it's usually smaller, and in an alloy it also counts how the atoms share the space.", "Our own script averages the atoms' charges, and gives any maximum of the density on a bond between two like atoms of a non-metal or metalloid to those atoms.", "Electrons between the atoms, as in an electride, count as an atom's unless the density has a maximum there."], "structure": {"cell": {"a": 9.723, "b": 8.754, "c": 5.954}, "sites": [["Ca", "4c", 0, 0.1061, 0.25], ["Rh", "8e", 0.271, 0, 0], ["In", "4c", 0, 0.4769, 0.25], ["In", "8g", 0.1795, 0.7656, 0.25]], "relaxed_in": "r²SCAN", "starting_structure": "a calculated one from the Alexandria database"}, "values": {"mean_charges_e": {"Ca": 1.37, "Rh": -0.99, "In": 0.2}, "charges_of_unlike_sites_e": {"In1": 0.33, "In2": 0.14}, "mean_basin_volumes_Å3": {"Ca": 14.9, "Rh": 22.2, "In": 22.5}}, "ground_state": {"method": "r²SCAN", "program": "our DFT code", "energy_above_hull_meV_per_atom": 49, "magnetic_order": "none"}, "run_times": {"this_property": ["Our DFT code, r²SCAN single point with Bader charges (12 atoms, 360 k-points): 14 s on 16 vCPUs (AMD EPYC)."]}}